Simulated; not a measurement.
{"material": "monolayer InSe on Ru(0001)", "family": "contacts to monolayer semiconductors", "design": {"channel": "InSe", "contact": "Ru", "face": null}, "system": "monolayer InSe on Ru(0001)", "channel": "InSe", "contact": "Ru", "contact_structure": "hcp", "contact_face": "(0001)", "method": "One unstrained sheet on a slab of the contact, relaxed in r²SCAN+rVV10 by our DFT code, with 0.1 eV of Gaussian smearing, from a structure that the learned potential PET-MAD had chosen and relaxed. The Fermi level and the electrostatic potential are from r²SCAN+rVV10 single points in our DFT code. The work of separation is from r²SCAN+rVV10 single points on the whole and its two parts, in our DFT code. The free sheet's HSE06 band edges, from our DFT code, with corrections for spin–orbit coupling and the k-mesh from r²SCAN+rVV10 in VASP 6.6.1 (our patched build), are placed by the electrostatic potential at the sheet's innermost atoms. The values are the cells' weighted mean. The sheet can shift the work function even of this contact's underside, so that is taken from a single point on each bare slab, with the contact's atoms left in place, in r²SCAN+rVV10 in our DFT code. The change in the vacuum level is counted from that bare underside too, so it includes any change that the sheet makes by moving the contact's top atoms.", "check_against_measurements": {"summary": "Against published spectra of 18 monolayers on clean conductors (such as those of Bruix et al.), hole barriers were 0.20 eV off (root mean square, and 0.64 at worst), and the change from one channel to another 0.13 eV off, while three monolayer transistors' electron barriers (Xing et al. and Liu et al.) were 0.16 to 0.63 eV under the calculated ones. The change from one contact to another is much less sure: in those spectra it was 0.23 eV off, no better than predicting no change (0.20), and in devices, mostly of thicker flakes that were calculated as one sheet, it was 0.34 eV off against 0.42, a gain that rests on one laboratory's series, with only 5 of 14 large calculated changes measured at half their size or more. One more measured contact gave no result, as its relaxation didn't settle. A later comparison, with one spectrum each of MoSSe, WSSe, PtTe₂, phosphorene, arsenene and PbI₂ (such as that of Sakano et al.), was worse: their hole barriers were 0.38 eV off (0.73 for phosphorene), and a change of channel 0.41 eV, against 0.73 for predicting none. Beyond those, only the dichalcogenides of Mo and W, PtSe₂, InSe and GaSe were compared. The other properties, the metallic compounds and most of the other contacts weren't.", "properties": {"electron barrier": {"bar": "missed, with an error of 0.23 eV in a change of contact in spectra, against 0.20 for predicting no change, though it met the bar in devices and, over all the spectra, for a change of channel", "least_change_taken_as_resolved": "0.45 eV"}, "hole barrier": {"bar": "missed, with an error of 0.23 eV in a change of contact in spectra, against 0.20 for predicting no change, though it met the bar in devices and, over all the spectra, for a change of channel", "least_change_taken_as_resolved": "0.45 eV"}}, "failed": {"a barrier's change between two contacts, against spectra": "an error in a change of 0.23 eV, against a bar of 0.40 and 0.20 for predicting no change, though it beat that against devices"}}, "limits": "This is an ideal, clean and static contact to an undoped sheet, unlike a metal that is evaporated straight onto one. The free sheet's edges are moved rigidly, which leaves out the contact's screening of the gap and the mixing of their states. Barriers read from transistors can be far lower. Only pure Fe, Co and Ni have spin, and no charge density wave is looked for, though a contact's free top layer can relax into one. A thin slab's work function and the change in its vacuum level swing with its thickness, and the sheet can settle differently on each slab. Here the two slabs' changes are 0.10 eV apart (1.9% of the work function).", "caution": "Some of these results are doubtful; see the notes after them.", "definitions": "The electron barrier is the sheet's conduction edge less the Fermi level, and the hole barrier the Fermi level less its valence edge. The spacing is between the two facing planes of atoms. The work of separation parts the two without letting either relax.", "free_sheet": {"structure": "GaSe type", "lattice_A": [4.007, 4.007], "ionisation_energy_eV": 6.473, "electron_affinity_eV": 4.061}, "values": {"electron_barrier_eV": 0.408, "hole_barrier_eV": 2.004, "work_function_of_slab_underside_eV": 5.149, "vacuum_level_change_on_adding_sheet_eV": -0.593, "rigid_work_of_separation_J_per_m2": 1.207, "spacing_between_outer_planes_A": 2.331}, "cells": [{"contact_thickness": "5 planes", "contact_strains": [-0.0093, -0.0093], "area_A2": 55.62, "weight": 0.5, "values": {"electron_barrier_eV": 0.417, "hole_barrier_eV": 1.995, "work_function_of_slab_underside_eV": 5.107, "vacuum_level_change_on_adding_sheet_eV": -0.544, "rigid_work_of_separation_J_per_m2": 1.207, "spacing_between_outer_planes_A": 2.33}, "largest_force_eV_per_A": 0.007, "structure_from_learned_potential": {"cell_A": [[8.014, 0.0, 0.0], [-4.007, 6.941, 0.0], [0.0, 0.0, 30.334]], "symbols": ["In", "In", "Se", "Se", "In", "In", "Se", "Se", "In", "In", "Se", "Se", "In", "In", "Se", "Se", "Ru", "Ru", "Ru", "Ru", "Ru", "Ru", "Ru", "Ru", "Ru", "Ru", "Ru", "Ru", "Ru", "Ru", "Ru", "Ru", "Ru", "Ru", "Ru", "Ru", "Ru", "Ru", "Ru", "Ru", "Ru", "Ru", "Ru", "Ru", "Ru", "Ru", "Ru", "Ru", "Ru", "Ru", "Ru", "Ru", "Ru", "Ru", "Ru", "Ru", "Ru", "Ru", "Ru", "Ru", "Ru"], "positions_A": [[4.0, 2.427, 22.058], [4.024, 2.353, 19.225], [4.003, 4.744, 23.324], [4.017, 4.607, 17.708], [2.018, 5.911, 22.02], [2.088, 5.859, 19.178], [1.996, 8.205, 23.332], [1.96, 8.153, 17.703], [8.008, 2.398, 22.026], [8.032, 2.206, 19.191], [8.008, 4.738, 23.259], [8.023, 4.628, 17.994], [5.986, 5.912, 22.019], [5.947, 5.862, 19.178], [6.006, 8.205, 23.334], [6.089, 8.155, 17.7], [5.349, 0.003, 15.47], [4.012, 2.312, 15.425], [2.673, 0.002, 15.469], [2.68, 4.628, 15.47], [1.343, 2.309, 15.47], [0.003, -0.001, 15.427], [0.005, 4.628, 15.518], [6.68, 2.308, 15.469], [5.342, 4.626, 15.468], [0.0, 6.169, 13.401], [2.671, 1.542, 13.401], [-2.671, 6.169, 13.401], [1.336, 3.856, 13.401], [0.0, 1.542, 13.401], [2.671, 6.169, 13.401], [-1.336, 3.856, 13.401], [5.343, 1.542, 13.401], [4.007, 3.856, 13.401], [5.343, 0.0, 11.231], [4.007, 2.314, 11.231], [2.671, 0.0, 11.231], [2.671, 4.627, 11.231], [1.336, 2.314, 11.231], [0.0, 0.0, 11.231], [0.0, 4.627, 11.231], [6.679, 2.314, 11.231], [5.343, 4.627, 11.231], [0.0, 6.169, 9.068], [2.671, 1.542, 9.068], [-2.671, 6.169, 9.068], [1.336, 3.856, 9.068], [0.0, 1.542, 9.068], [2.671, 6.169, 9.068], [-1.336, 3.856, 9.068], [5.343, 1.542, 9.068], [4.007, 3.856, 9.068], [5.343, 0.0, 7.0], [4.007, 2.314, 7.0], [2.671, 0.0, 7.0], [2.671, 4.627, 7.0], [1.336, 2.314, 7.0], [0.0, 0.0, 7.0], [0.0, 4.627, 7.0], [6.679, 2.314, 7.0], [5.343, 4.627, 7.0]]}, "structure_after_dft": {"cell_A": [[8.014, 0.0, 0.0], [-4.007, 6.941, 0.0], [0.0, 0.0, 30.334]], "symbols": ["In", "In", "Se", "Se", "In", "In", "Se", "Se", "In", "In", "Se", "Se", "In", "In", "Se", "Se", "Ru", "Ru", "Ru", "Ru", "Ru", "Ru", "Ru", "Ru", "Ru", "Ru", "Ru", "Ru", "Ru", "Ru", "Ru", "Ru", "Ru", "Ru", "Ru", "Ru", "Ru", "Ru", "Ru", "Ru", "Ru", "Ru", "Ru", "Ru", "Ru", "Ru", "Ru", "Ru", "Ru", "Ru", "Ru", "Ru", "Ru", "Ru", "Ru", "Ru", "Ru", "Ru", "Ru", "Ru", "Ru"], "positions_A": [[4.002, 2.413, 22.022], [4.02, 2.352, 19.211], [4.004, 4.725, 23.299], [4.012, 4.618, 17.712], [1.992, 5.888, 22.037], [2.076, 5.85, 19.217], [1.993, 8.2, 23.312], [1.964, 8.14, 17.711], [8.009, 2.417, 22.036], [8.024, 2.228, 19.219], [8.011, 4.727, 23.322], [8.015, 4.636, 18.006], [6.015, 5.886, 22.036], [5.943, 5.859, 19.215], [6.012, 8.199, 23.31], [6.073, 8.148, 17.708], [5.337, 0.009, 15.454], [4.007, 2.312, 15.439], [2.678, 0.009, 15.454], [2.676, 4.617, 15.454], [1.347, 2.314, 15.455], [-0.0, 0.001, 15.422], [-0.0, 4.629, 15.498], [6.667, 2.314, 15.454], [5.339, 4.616, 15.453], [0.0, 6.169, 13.388], [2.671, 1.542, 13.388], [-2.671, 6.169, 13.388], [1.336, 3.856, 13.388], [0.0, 1.542, 13.388], [2.671, 6.169, 13.388], [-1.336, 3.856, 13.388], [5.343, 1.542, 13.388], [4.007, 3.856, 13.388], [5.343, 0.0, 11.225], [4.007, 2.314, 11.225], [2.671, 0.0, 11.225], [2.671, 4.627, 11.225], [1.336, 2.314, 11.225], [0.0, 0.0, 11.225], [0.0, 4.627, 11.225], [6.679, 2.314, 11.225], [5.343, 4.627, 11.225], [0.0, 6.169, 9.074], [2.671, 1.542, 9.074], [-2.671, 6.169, 9.074], [1.336, 3.856, 9.074], [0.0, 1.542, 9.074], [2.671, 6.169, 9.074], [-1.336, 3.856, 9.074], [5.343, 1.542, 9.074], [4.007, 3.856, 9.074], [5.343, 0.0, 7.01], [4.007, 2.314, 7.01], [2.671, 0.0, 7.01], [2.671, 4.627, 7.01], [1.336, 2.314, 7.01], [0.0, 0.0, 7.01], [0.0, 4.627, 7.01], [6.679, 2.314, 7.01], [5.343, 4.627, 7.01]]}}, {"contact_thickness": "6 planes", "contact_strains": [-0.0093, -0.0093], "area_A2": 55.62, "weight": 0.5, "values": {"electron_barrier_eV": 0.399, "hole_barrier_eV": 2.013, "work_function_of_slab_underside_eV": 5.191, "vacuum_level_change_on_adding_sheet_eV": -0.641, "rigid_work_of_separation_J_per_m2": 1.208, "spacing_between_outer_planes_A": 2.332}, "largest_force_eV_per_A": 0.017, "structure_from_learned_potential": {"cell_A": [[8.014, 0.0, 0.0], [-4.007, 6.941, 0.0], [0.0, 0.0, 32.488]], "symbols": ["In", "In", "Se", "Se", "In", "In", "Se", "Se", "In", "In", "Se", "Se", "In", "In", "Se", "Se", "Ru", "Ru", "Ru", "Ru", "Ru", "Ru", "Ru", "Ru", "Ru", "Ru", "Ru", "Ru", "Ru", "Ru", "Ru", "Ru", "Ru", "Ru", "Ru", "Ru", "Ru", "Ru", "Ru", "Ru", "Ru", "Ru", "Ru", "Ru", "Ru", "Ru", "Ru", "Ru", "Ru", "Ru", "Ru", "Ru", "Ru", "Ru", "Ru", "Ru", "Ru", "Ru", "Ru", "Ru", "Ru", "Ru", "Ru", "Ru", "Ru", "Ru", "Ru", "Ru", "Ru", "Ru"], "positions_A": [[4.001, 2.427, 24.211], [4.023, 2.36, 21.374], [4.005, 4.744, 25.477], [4.021, 4.616, 19.858], [2.019, 5.912, 24.174], [2.088, 5.864, 21.329], [1.998, 8.207, 25.487], [1.958, 8.157, 19.85], [8.009, 2.398, 24.18], [8.03, 2.204, 21.346], [8.009, 4.738, 25.412], [8.025, 4.626, 20.144], [5.987, 5.914, 24.172], [5.952, 5.866, 21.33], [6.006, 8.206, 25.488], [6.088, 8.16, 19.848], [5.349, 0.003, 17.616], [4.011, 2.312, 17.571], [2.672, 0.003, 17.616], [2.68, 4.628, 17.617], [1.342, 2.309, 17.616], [0.002, 0.0, 17.574], [0.004, 4.629, 17.666], [-1.334, 2.309, 17.615], [-2.673, 4.627, 17.614], [0.0, 6.169, 15.548], [2.671, 1.542, 15.548], [-2.671, 6.169, 15.548], [1.336, 3.856, 15.548], [0.0, 1.542, 15.548], [2.671, 6.169, 15.548], [-1.336, 3.856, 15.548], [5.343, 1.542, 15.548], [4.007, 3.856, 15.548], [5.343, 0.0, 13.372], [4.007, 2.314, 13.372], [2.671, 0.0, 13.372], [2.671, 4.627, 13.372], [1.336, 2.314, 13.372], [0.0, 0.0, 13.372], [0.0, 4.627, 13.372], [-1.336, 2.314, 13.372], [-2.671, 4.627, 13.372], [0.0, 6.169, 11.238], [2.671, 1.542, 11.238], [-2.671, 6.169, 11.238], [1.336, 3.856, 11.238], [0.0, 1.542, 11.238], [2.671, 6.169, 11.238], [-1.336, 3.856, 11.238], [5.343, 1.542, 11.238], [4.007, 3.856, 11.238], [5.343, 0.0, 9.067], [4.007, 2.314, 9.067], [2.671, 0.0, 9.067], [2.671, 4.627, 9.067], [1.336, 2.314, 9.067], [0.0, 0.0, 9.067], [0.0, 4.627, 9.067], [-1.336, 2.314, 9.067], [-2.671, 4.627, 9.067], [0.0, 6.169, 7.0], [2.671, 1.542, 7.0], [-2.671, 6.169, 7.0], [1.336, 3.856, 7.0], [0.0, 1.542, 7.0], [2.671, 6.169, 7.0], [-1.336, 3.856, 7.0], [5.343, 1.542, 7.0], [4.007, 3.856, 7.0]]}, "structure_after_dft": {"cell_A": [[8.014, 0.0, 0.0], [-4.007, 6.941, 0.0], [0.0, 0.0, 32.488]], "symbols": ["In", "In", "Se", "Se", "In", "In", "Se", "Se", "In", "In", "Se", "Se", "In", "In", "Se", "Se", "Ru", "Ru", "Ru", "Ru", "Ru", "Ru", "Ru", "Ru", "Ru", "Ru", "Ru", "Ru", "Ru", "Ru", "Ru", "Ru", "Ru", "Ru", "Ru", "Ru", "Ru", "Ru", "Ru", "Ru", "Ru", "Ru", "Ru", "Ru", "Ru", "Ru", "Ru", "Ru", "Ru", "Ru", "Ru", "Ru", "Ru", "Ru", "Ru", "Ru", "Ru", "Ru", "Ru", "Ru", "Ru", "Ru", "Ru", "Ru", "Ru", "Ru", "Ru", "Ru", "Ru", "Ru"], "positions_A": [[4.004, 2.409, 24.157], [4.02, 2.359, 21.336], [4.005, 4.714, 25.45], [4.012, 4.639, 19.848], [1.994, 5.883, 24.192], [2.072, 5.853, 21.368], [1.99, 8.199, 25.46], [1.975, 8.136, 19.847], [8.011, 2.412, 24.19], [8.024, 2.238, 21.368], [8.013, 4.722, 25.476], [8.016, 4.641, 20.14], [6.016, 5.882, 24.191], [5.949, 5.861, 21.367], [6.018, 8.198, 25.459], [6.062, 8.143, 19.845], [5.336, 0.011, 17.589], [4.007, 2.312, 17.566], [2.679, 0.011, 17.589], [2.677, 4.616, 17.588], [1.348, 2.315, 17.589], [-0.0, 0.0, 17.559], [-0.0, 4.629, 17.638], [-1.348, 2.315, 17.589], [-2.677, 4.616, 17.588], [0.0, 6.169, 15.528], [2.671, 1.542, 15.528], [-2.671, 6.169, 15.528], [1.336, 3.856, 15.528], [0.0, 1.542, 15.528], [2.671, 6.169, 15.528], [-1.336, 3.856, 15.528], [5.343, 1.542, 15.528], [4.007, 3.856, 15.528], [5.343, 0.0, 13.389], [4.007, 2.314, 13.389], [2.671, 0.0, 13.389], [2.671, 4.627, 13.389], [1.336, 2.314, 13.389], [0.0, 0.0, 13.389], [0.0, 4.627, 13.389], [-1.336, 2.314, 13.389], [-2.671, 4.627, 13.389], [0.0, 6.169, 11.216], [2.671, 1.542, 11.216], [-2.671, 6.169, 11.216], [1.336, 3.856, 11.216], [0.0, 1.542, 11.216], [2.671, 6.169, 11.216], [-1.336, 3.856, 11.216], [5.343, 1.542, 11.216], [4.007, 3.856, 11.216], [5.343, 0.0, 9.086], [4.007, 2.314, 9.086], [2.671, 0.0, 9.086], [2.671, 4.627, 9.086], [1.336, 2.314, 9.086], [0.0, 0.0, 9.086], [0.0, 4.627, 9.086], [-1.336, 2.314, 9.086], [-2.671, 4.627, 9.086], [0.0, 6.169, 7.023], [2.671, 1.542, 7.023], [-2.671, 6.169, 7.023], [1.336, 3.856, 7.023], [0.0, 1.542, 7.023], [2.671, 6.169, 7.023], [-1.336, 3.856, 7.023], [5.343, 1.542, 7.023], [4.007, 3.856, 7.023]]}}], "notes_on_the_results": {"notes": ["the sheet is chemically bound, by over 1 J/m², so mixed states may lie in its gap, and the barriers only say where the free sheet's edges would lie"]}, "run_times": ["starting structure from the learned potential PET-MAD, 2 runs (61 to 70 atoms): 44 to 65 s each on 16 vCPUs (AMD EPYC).", "r²SCAN+rVV10 relaxation in our DFT code, 2 runs (61 to 70 atoms): 312 to 501 s each on 16 vCPUs (AMD EPYC, Intel Xeon).", "r²SCAN+rVV10 single point in our DFT code (61 atoms): 251 s on 16 vCPUs (AMD EPYC).", "r²SCAN+rVV10 single points on the whole and its two parts in our DFT code, 2 runs (61 to 70 atoms): 164 to 191 s each on 16 vCPUs (AMD EPYC, Intel Xeon).", "r²SCAN+rVV10 single point in our DFT code (70 atoms): 360 s on 60 vCPUs (AMD EPYC).", "single point in r²SCAN+rVV10, in our DFT code (45 atoms): 167 s on 8 vCPUs (AMD EPYC).", "single point in r²SCAN+rVV10, in our DFT code (54 atoms): 330 s on 16 vCPUs (Intel Xeon)."]}